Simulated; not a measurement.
{"formula": "Be3Mn4Si3O12S", "space_group": "P-43n", "property": "the thermal expansion, the Grüneisen parameter, and the volume and bulk modulus when warm", "method": {"name": "quasi-harmonic phonons, starting from the crystal as relaxed in r²SCAN+U (U = 1.7 eV on Mn)", "program": "The DFT code; the learned potential PET-OMat", "settings": {"functional": "PBEsol", "axes": false}, "run_in": "PBEsol", "by_quantity": ["bulk modulus: PBEsol, Reuss's bound at 300 K, on the crystal relaxed again in that", "Grüneisen parameter, linear thermal expansion: PBEsol, quasi-harmonic to first order, at 300 K, on the crystal relaxed again in that", "heat capacity: PBEsol, quasi-harmonic to first order, at constant pressure, with the electrons' part, if any, at 300 K, on the crystal relaxed again in that", "mean linear thermal expansion: PBEsol, quasi-harmonic to first order, on the crystal relaxed again in that"], "in_general": "Phonons at a few wavevectors are calculated with the crystal pulled and pushed, after relaxing it in the chosen functional. Grüneisen's relation gives the expansion, at the volume of 0 K. Further anharmonicity and magnetic disorder are left out. For 50 simple crystals at 300 K, PBEsol and r²SCAN were typically 5–10% off measurement, and one time in ten a quarter off (Adachi, 2009; Corruccini and Gniewek, 1961; others). The DFT code gives the forces and stresses. Our own scripts take the compliance and the phonons by finite differences, and sum over the modes. Learned potentials, on structures that they relaxed, usually guide the choice of wavevectors and swelling.", "caveats": ["Learned potentials only chose its wavevectors and screened its stability.", "This first-order formula was chosen here over the full quasi-harmonic one because it matched measured expansions better, and this crystal may have been among those compared."]}, "caution": "Some of these results are doubtful; see the notes after them.", "values": {"mean_linear_thermal_expansion_at_300_K_by_PBEsol_in_10⁻⁶/K": 2.7, "mean_linear_thermal_expansion_from_300_to_1000_K_by_PBEsol_in_10⁻⁶/K": 4.5, "mean_Grüneisen_parameter_at_300_K_by_PBEsol": 0.41, "thermal_pressure_coefficient_at_300_K_by_PBEsol_in_MPa/K": 0.93, "Reuss_bulk_modulus_at_300_K_by_PBEsol_in_GPa": "114.4 (and 117.7 at 0 K without vibrations)", "heat_capacity_at_constant_pressure_at_300_K_by_PBEsol_in_J/(K·mol_of_atoms)": 16.6, "volume_at_300_K_with_vibrations_by_PBEsol_in_Å³_per_atom": "12.17 (and 12.06 without them)", "mean_linear_thermal_expansion_at_300_K_in_the_full_quasi-harmonic_approximation_by_PBEsol_in_10⁻⁶/K": 2.7, "share_of_the_positive_part_of_the_expansion_at_300_K_that_modes_with_a_negative_Grüneisen_parameter_cancel_by_PBEsol_in_%": 33}, "structure": {"cell": {"a": 8.296}, "sites": [["Be", "6c", 0.25, 0.5, 0], ["Mn", "8e", 0.171, 0.171, 0.171], ["Si", "6d", 0.25, 0, 0.5], ["O", "24i", 0.0828, 0.3589, 0.6414], ["S", "2a", 0, 0, 0]], "relaxed_in": "r²SCAN+U (U = 1.7 eV on Mn)", "starting_structure": "a calculated one from the Materials Project"}, "notes_on_the_results": {"notes": ["Thermal expansion, quasi-harmonic to first order, in the DFT code with PBEsol, after relaxing the crystal again in that method, to 12.06 Å³ per atom. Its largest moment there is 3.86 μB, where r²SCAN+U gave 4.11. The phonons are frozen waves at 2 special wavevectors, in supercells of up to 92 atoms, with the crystal pulled and pushed by up to 0.8%. As a check, a set that samples the zone more coarsely (one special wavevector, in a supercell of 92 atoms) gives a mean coefficient of 2.5 × 10⁻⁶/K and a mean Grüneisen parameter of 0.38. Both sets were chosen by the learned potential PET-OMat, which gives 4.1 × 10⁻⁶/K for the mean coefficient, on a structure that the potential relaxed and DFT didn't.", "At 300 K the mean linear coefficient is 2.7 × 10⁻⁶/K. The mean coefficient is 1.3 at 200 K, 3.6 at 400 K, 4.2 at 500 K, 4.8 at 700 K, 5.2 at 1000 K and 5.4 at 1300 K, and averages 4.5 from 300 to 1000 K. The modes and the stiffness are kept as at 0 K, so a real crystal's coefficient usually rises further when hot. At 100 K these wavevectors give −0.3, which may be far off, since they stand poorly for the lowest modes.", "At 300 K the coefficient is the mean Grüneisen parameter, 0.41, times the heat capacity, 2.27 J/(K cm³), over three times the bulk modulus, 114.6 GPa by Reuss's bound, all at the volume that zero-point motion gives at 0 K. The first two multiply to the thermal pressure coefficient, by which the pressure rises at fixed volume: 0.93 MPa/K. The full quasi-harmonic approximation, which lets the crystal soften as it swells and here, as a simplification, takes each frequency as a straight line in the strain, gives 2.7 × 10⁻⁶/K, and in insulators tends to overshoot.", "The lowest third of the modes, at 167 cm⁻¹ on average and with 43% of their kinetic energy on Mn, have a Grüneisen parameter of −0.26, and add −0.8 × 10⁻⁶/K to the mean coefficient. For the middle third (413 cm⁻¹, 62% on O) those are 1.01 and 2.4, and for the highest (811 cm⁻¹, 53% on O) 1.02 and 1.1. In the coarser set of wavevectors the parameters differ from these by up to 0.04, and the frequencies by up to 1%.", "Modes with a negative Grüneisen parameter, which stiffen as the crystal swells, take 1.4 × 10⁻⁶/K from the mean coefficient, which is 33% of what the rest adds. In the coarser set that share is 38%. They lie at 121 cm⁻¹ on average, with 45% of their kinetic energy on Mn.", "Zero-point motion changes the static crystal's volume by +0.81%, and warming to 300 K by a further +0.07%, which makes 12.17 Å³ per atom. That takes the bulk modulus from the static crystal's 117.7 GPa to 114.4. The heat capacity at 300 K is 16.6 J/(K·mol of atoms) at constant volume, and 16.6 at constant pressure.", "The calculated modes' frequencies follow, in cm⁻¹ at the volume of 0 K, with each one's Grüneisen parameter under an even pressure in brackets. At X, which stands for 50.0% of the zone: 71 (−0.84), 73 (−0.61), 74 (−0.75), 75 (−0.58), 105 (−0.75), 106 (−0.71), 106 (−1.56), 111 (−1.34), 112 (−0.93), 116 (−0.88), 122 (−0.60), 123 (−0.31), 130 (−0.17), 130 (−1.06), 131 (−0.75), 131 (−0.01), 142 (−0.35), 144 (−0.17), 150 (−0.59), 150 (−0.61), 157 (−0.20), 158 (0.57), 158 (−0.11), 159 (0.61), 160 (−0.66), 162 (−0.54), 164 (0.11), 164 (0.20), 166 (−0.11), 166 (−0.07), 202 (−0.37), 204 (−0.40), 206 (−0.27), 206 (−0.33), 2 × 208 (0.52), 229 (0.50), 229 (0.52), 231 (−0.16), 233 (−0.07), 255 (−0.14), 256 (−0.07), 258 (0.40), 258 (0.42), 283 (2.83), 285 (2.83), 285 (1.21), 285 (1.22), 288 (0.65), 288 (0.61), 294 (1.58), 295 (1.56), 301 (2.77), 302 (2.65), 315 (1.05), 315 (1.15), 316 (1.21), 317 (1.37), 324 (0.80), 325 (0.77), 354 (0.56), 354 (0.58), 2 × 362 (0.71), 365 (0.32), 365 (0.31), 380 (0.85), 381 (0.89), 384 (0.03), 384 (0.02), 424 (1.01), 425 (1.02), 2 × 436 (0.23), 462 (1.09), 462 (1.13), 481 (1.02), 481 (1.04), 494 (0.84), 495 (0.85), 505 (0.76), 505 (0.77), 523 (0.76), 523 (0.77), 530 (0.93), 530 (0.94), 531 (0.72), 532 (0.74), 2 × 561 (1.11), 584 (1.17), 584 (1.16), 593 (1.12), 593 (1.11), 598 (0.91), 599 (0.91), 673 (1.04), 674 (1.06), 2 × 690 (1.05), 707 (1.08), 707 (1.09), 713 (1.25), 716 (1.30), 719 (1.43), 720 (1.43), 737 (1.29), 737 (1.30), 756 (1.29), 758 (1.29), 759 (1.24), 759 (1.25), 762 (1.33), 764 (1.33), 2 × 874 (0.75), 878 (0.79), 880 (0.82), 887 (0.76), 888 (0.77), 889 (0.82), 889 (0.83), 892 (0.82), 893 (0.83), 898 (0.79), 898 (0.80), 907 (0.74), 908 (0.75), 2 × 914 (0.75), 924 (0.73), 925 (0.73), 942 (0.70), 943 (0.71), 967 (0.64), 968 (0.64), 979 (0.68), 979 (0.69). At M, which stands for 50.0% of the zone: 75 (−2.22), 76 (−2.12), 77 (−1.86), 80 (−1.67), 96 (−1.33), 2 × 97 (−0.56), 100 (−1.05), 117 (−0.28), 118 (−0.96), 118 (−0.94), 131 (−0.24), 132 (−0.29), 134 (−1.64), 134 (−1.61), 140 (0.15), 140 (0.16), 146 (−0.36), 146 (−0.35), 147 (0.00), 148 (−0.09), 152 (−0.09), 169 (0.60), 170 (0.20), 174 (0.12), 174 (0.51), 175 (−0.50), 175 (−0.42), 179 (0.08), 179 (0.22), 181 (0.84), 182 (0.78), 192 (0.42), 197 (−0.03), 198 (−0.70), 199 (−0.61), 218 (−0.25), 219 (−0.18), 227 (−0.33), 249 (0.34), 249 (0.35), 254 (−0.35), 276 (0.78), 280 (0.77), 280 (0.80), 280 (1.10), 281 (1.00), 286 (2.80), 286 (2.78), 288 (1.87), 290 (1.85), 301 (0.78), 306 (1.25), 306 (1.26), 307 (2.73), 308 (2.60), 2 × 313 (1.01), 326 (0.58), 326 (0.62), 349 (0.14), 355 (−0.12), 364 (0.26), 364 (0.27), 365 (0.60), 377 (0.82), 378 (1.12), 385 (−0.06), 392 (0.52), 392 (0.53), 416 (0.24), 416 (0.73), 418 (1.27), 446 (1.18), 457 (1.06), 458 (1.04), 477 (0.95), 484 (0.91), 484 (0.92), 501 (0.85), 501 (0.83), 513 (0.84), 514 (0.96), 519 (0.56), 520 (0.57), 538 (0.85), 2 × 559 (0.66), 561 (1.04), 566 (0.76), 571 (1.15), 2 × 583 (1.27), 586 (1.25), 591 (1.20), 604 (0.86), 660 (1.06), 684 (1.10), 691 (1.01), 692 (1.02), 698 (0.92), 714 (1.37), 715 (1.39), 717 (1.32), 723 (1.28), 724 (1.41), 725 (1.28), 729 (1.15), 737 (1.32), 737 (1.33), 763 (1.27), 764 (1.28), 778 (1.30), 779 (1.31), 870 (0.83), 875 (0.81), 882 (0.80), 883 (0.81), 884 (0.79), 886 (0.75), 886 (0.82), 887 (0.83), 890 (0.82), 894 (0.72), 2 × 905 (0.77), 907 (0.83), 2 × 912 (0.72), 912 (0.79), 2 × 925 (0.70), 932 (0.72), 952 (0.68), 953 (0.68), 965 (0.64), 2 × 983 (0.68).", "In DFT the crystal is stable at the wavevectors that were calculated, near the volume that zero-point motion gives it, and hasn't been tested elsewhere. It is stable throughout the zone in the learned potential PET-OMat, on a structure that the potential relaxed and DFT didn't. Left out are defects, melting and other changes of phase, and any anharmonicity beyond the modes' shift with strain. The spins keep their order at 0 K, so what its loss does to the volume, which makes Invar and other magnets shrink, is left out too."], "on_the_method": {"caveats": ["The modes and the stiffness are kept as at 0 K, so a real crystal's coefficient usually rises further when hot. At 100 K these wavevectors give −0.3, which may be far off, since they stand poorly for the lowest modes."]}}, "run_times": {"this_calculation": ["PBEsol single point, 216 runs (spin-polarised): from 25 s (46 atoms, 3×3×3 k-mesh) to 4.5 min (92 atoms, 24 k-points) on 16 vCPUs, summing to 5.7 h.", "PBEsol relaxation (46 atoms, 3×3×3 k-mesh, spin-polarised, 6 steps): 40 s on 16 vCPUs (Intel Xeon).", "The learned potential PET-OMat, relaxation, and quasi-harmonic phonons in supercells (46-atom unit cell): 2.5 min on 16 vCPUs (Intel Xeon).", "Together these used 92 vCPU-hours."]}}